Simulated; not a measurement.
{"formula": "MnCo5", "space_group": "C2/m", "property": "electric field gradients and quadrupole couplings", "method": {"name": "r²SCAN", "program": "dft", "known_error": "In our tests on 74 crystals, none a known magnet or with a U, 83 quadrupole couplings lay typically 10% from the measured ones, but small ones can be far off, and in four salts with nearly degenerate d orbitals Fe's Mössbauer splittings were mostly 1.6 to 3 times too large."}, "notes": ["The gradients are for atoms at rest. Vzz is the tensor's principal value of largest size. A coupling is the size of eQVzz/h, for the isotope's tabulated quadrupole moment Q (Stone, IAEA, INDC(NDS)-0833, 2021). A site's number counts its element's sites in the structure's order.", "The gradients are those of the magnetic state, whose order, uneven filling of the orbitals or slight distortion can give a site a gradient or an asymmetry that the structure's symmetry forbids. Where it makes a site's atoms differ, the largest is given. An NQR line leaves out the hyperfine field of that order, which would split it.", "The remaining notes are on the crystal's structure and ground state.", "r²SCAN puts the magnetic metals Cr, Fe and Co too low in energy beside many of their compounds, so one that has been made can seem unstable, most of all where that element is among its competing phases.", "r²SCAN can give a metal moments that are too large, or that the real one lacks, and can choose the wrong order."], "caution": "Some of these results are doubtful; see the notes after them.", "values": {"sites": {"Mn": {"Vzz_1e21_V_per_m2": -0.74, "asymmetry": 0.64, "isotope": "55Mn", "quadrupole_coupling_size_MHz": 5.89, "highest_NQR_line_MHz": 1.65}, "Co1": {"Vzz_1e21_V_per_m2": -1.12, "asymmetry": 0.44, "Vzz_axis": "along c", "isotope": "59Co", "quadrupole_coupling_size_MHz": 11.4, "highest_NQR_line_MHz": 2.38}, "Co2": {"Vzz_1e21_V_per_m2": -1.94, "asymmetry": 0.61, "Vzz_axis": "at 36° to its shortest bond (to Co)", "isotope": "59Co", "quadrupole_coupling_size_MHz": 19.7, "highest_NQR_line_MHz": 4.06}, "Co3": {"Vzz_1e21_V_per_m2": 2.26, "asymmetry": 0.78, "Vzz_axis": "at 88° to its shortest bond (to Co)", "isotope": "59Co", "quadrupole_coupling_size_MHz": 23.0, "highest_NQR_line_MHz": 4.61}}}, "structure": {"cell": {"a": 8.964, "b": 2.822, "c": 5.687, "beta": 108.46}, "sites": [["Mn", "2a", 0, 0, 0], ["Co", "2c", 0, 0, 0.5], ["Co", "4i", 0.3286, 0, 0.1707], ["Co", "4i", 0.3335, 0, 0.6614]], "relaxed_in": "r²SCAN", "starting_structure": "a calculated one from the Alexandria database"}, "ground_state": {"method": "r²SCAN", "program": "dft", "energy_above_hull_meV_per_atom": 2, "magnetic_order": "ferromagnetic"}, "notes_on_the_results": {"notes": ["By Löwdin's projections, Co1's d orbitals hold 7.69 electrons, and dxy + dx²−y² − (dxz + dyz)/2 − dz² is −0.02, with z along the axis of Vzz; Co2's d orbitals hold 7.73 electrons, and dxy + dx²−y² − (dxz + dyz)/2 − dz² is −0.07, with z along the axis of Vzz; Co3's d orbitals hold 7.74 electrons, and dxy + dx²−y² − (dxz + dyz)/2 − dz² is +0.08, with z along the axis of Vzz. These counts move charge from anions to cations, so they compare only between sites with like neighbours, and to about 0.03 electron. A positive imbalance makes Vzz more positive, but uneven p orbitals, which aren't counted, often outweigh it.", "At Mn, a coarser mesh of k-points may change the gradient by up to a quarter, or by 0.04 × 10²¹ V/m² where it is small.", "The remaining notes are on the crystal's structure and ground state.", "The crystal's relaxation began in space group Cm with 6 atoms in the primitive cell, and ended within 0.03 Å of the higher symmetry of space group C2/m."]}, "run_times": {"this_property": ["r²SCAN single point with electric field gradients, 2 runs (6 atoms, spin-polarised): 1.9 min (2,940 k-points) and 3.7 min (6,480 k-points) on 16 vCPUs (Intel Xeon).", "r²SCAN single point (6 atoms, 1,536 k-points, spin-polarised): 72 s on 16 vCPUs (Intel Xeon).", "Together these used 1.8 vCPU-hours."]}}